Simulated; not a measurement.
{"formula": "Mn6O7F5", "space_group": "P1", "property": "refractive index and optical absorption", "method": {"name": "r²SCAN+U by independent particles, moved to HSE06's gap, without excitons, local fields, phonons or spin–orbit coupling", "program": "dft", "known_error": "We have no test on magnets, and in our tests on 54 other crystals with direct gaps over 1.2 eV, it missed the refractive index measured below the gap by 3% on average."}, "notes": ["In a magnet one shift for all transitions is crude, and those within an ion's own shell, which colour many such crystals, are missing.", "The onsets share the error of HSE06's gap. In our tests on 44 magnetic insulators of 3d metals, HSE06 missed the measured gap, mostly an edge of absorption, by 0.7 eV on average, and was usually too wide.", "The remaining notes are on the crystal's structure and ground state.", "In our tests on oxides, the gap in r²SCAN with a U missed measured ones by 0.5 eV on average, and was about as often too wide as too narrow.", "r²SCAN+U can choose the wrong magnetic order, or give one to a crystal that really has none."], "values": {"refractive_index_at_long_wavelengths": 2.1, "electronic_permittivity": 4.43, "refractive_index_at_589_nm": 2.22, "refractive_index_at_589_nm_by_polarisation": {"at 41° from a": 2.0, "at 39° from c": 2.26, "at 49° from a": 2.37}, "birefringence_at_long_wavelengths": 0.37, "birefringence_at_589_nm": 0.374, "abbe_number": 11, "onset_of_direct_absorption_at_1_per_μm_eV": 3.0, "onset_above_band_gap_eV": 0.02, "onset_of_direct_absorption_at_10_per_μm_eV": 3.19, "direct_absorption_at_589_nm_per_μm": 0, "efficiency_of_an_ideal_solar_cell_0.5_μm_thick_by_direct_absorption_percent": 4.4}, "structure": {"cell": {"a": 4.747, "b": 5.646, "c": 7.511, "alpha": 83.87, "beta": 85.52, "gamma": 81.77}, "sites": [["Mn", "1a", 0, 0, 0], ["Mn", "1a", 0.0057, 0.3449, 0.6627], ["Mn", "1a", 0.5068, 0.1806, 0.3281], ["Mn", "1a", 0.5013, 0.8424, 0.6594], ["Mn", "1a", 0.5304, 0.5279, 0.0031], ["Mn", "1a", 0.997, 0.6782, 0.3201], ["O", "1a", 0.3055, 0.1426, 0.5616], ["O", "1a", 0.3051, 0.8079, 0.8927], ["O", "1a", 0.3196, 0.4825, 0.2274], ["O", "1a", 0.702, 0.5446, 0.7631], ["O", "1a", 0.6975, 0.8806, 0.4293], ["O", "1a", 0.7158, 0.2208, 0.0979], ["O", "1a", 0.8355, 0.7445, 0.0969], ["F", "1a", 0.1854, 0.6449, 0.5458], ["F", "1a", 0.1792, 0.283, 0.8917], ["F", "1a", 0.2015, 0.9937, 0.2024], ["F", "1a", 0.8149, 0.3722, 0.4418], ["F", "1a", 0.8176, 0.037, 0.7852]], "relaxed_in": "r²SCAN+U (U = 1.7 eV on Mn)", "starting_structure": "a calculated one from the Materials Project"}, "ground_state": {"method": "r²SCAN+U", "program": "dft", "energy_above_hull_meV_per_atom": 28, "magnetic_order": "antiferromagnetic"}, "notes_on_the_results": {"notes": ["Every transition is moved up by 1.34 eV, which makes the least direct gap 3.00 eV, as in HSE06. The band gap in HSE06 is 2.98 eV, and without phonons nothing is absorbed between the two.", "The transition across r²SCAN+U's least direct gap is weak: its Kane energy 2|p|²/m is 0.03 eV, as a mean over polarisations. The first transition at that point whose mean Kane energy is 1 eV or more lies 2.58 eV higher.", "The polarisations' onsets lie close together: their spread, from where one reaches 1 per μm to where all do, is 0.06 eV.", "Up to 10 eV, the mean ε₂, smoothed by 0.1 eV, has a peak of 5.6 at 6.0 eV.", "Sunlight (AM1.5G) offers 2.0 mA/cm² above the band gap of 2.98 eV, of which a film 500 nm thick on a mirror, with no reflection at its front, absorbs 1.8. With only the radiative loss of a perfect absorber with that gap, a film's efficiency would be 4.4%."]}, "run_times": {"this_property": ["HSE06 single point with band energies (36 atoms, 20 k-points, bands at 8 k-points, spin-polarised): 3.0 min on 16 vCPUs (AMD EPYC).", "r²SCAN+U single point with independent-particle optics (36 atoms, 96 k-points, 48-point k-mesh for the optics, 320 bands, k·p interpolation between the k-points, spin-polarised): 2.9 min on 16 vCPUs (AMD EPYC).", "r²SCAN+U single point with independent-particle optics (36 atoms, 96 k-points, 1 k-point for the optics, 108 empty bands, spin-polarised): 3.1 min on 16 vCPUs (AMD EPYC).", "Together these used 2.4 vCPU-hours."]}}